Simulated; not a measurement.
{"formula": "In2SiS3", "space_group": "P-1", "property": "surface energy and band edges", "of": {"face": "(0 1 -1)", "termination": "In, with InS at 0.74 Å beneath it as cut"}, "method": {"name": "r²SCAN+rVV10 on a slab, with HSE06 for the band edges that are marked so", "program": "dft", "known_error": "In our tests on ten faces, ionisation energies were on average 0.4 eV off in HSE06 and 0.8 in r²SCAN, and up to 1.1 and 1.7 too low (MgO), and seven faces' affinities 0.3 and 0.4 eV off on average, and up to 0.9 and 1.2; the surface energy is untested."}, "notes": ["Layers, chains or molecules can stay where the learned potential left them, with forces under the limit, so the outer atoms' moves are unsure.", "The cut breaks 4.0 In–S (3.09 Å) bonds per nm², besides 2.0 In–In (3.45 Å) contacts, for the two new faces together.", "The slab is bare and stoichiometric. A learned potential (PET-OMat) chose its cut and starting positions, from which r²SCAN+rVV10 relaxed it, with its middle held. A reconstruction may have been missed.", "The remaining notes are on the crystal's structure and ground state.", "The gap in r²SCAN+rVV10 is typically 20 to 30% too narrow, by our tests."], "caution": "The crystal's structure or ground state is in some doubt; see the notes after the results.", "structure": {"cell": {"a": 6.272, "b": 6.607, "c": 8.201, "alpha": 113.68, "beta": 93.75, "gamma": 101.52}, "sites": [["In", "2i", -0.0137, 0.1159, 0.3459], ["In", "2i", 0.2857, 0.738, 0.097], ["Si", "2i", 0.4506, 0.5716, 0.6821], ["S", "2i", 0.1219, 0.517, 0.724], ["S", "2i", 0.3246, 0.2708, 0.0784], ["S", "2i", 0.4984, 0.7499, 0.5097]], "relaxed_in": "r²SCAN+rVV10", "starting_structure": "a calculated one from the Alexandria database", "slab": {"atoms": 36, "thickness_A": 18.0, "surface_cell": {"a": 6.27, "b": 8.21, "gamma": 76.9}}}, "values": {"surface_energy_J_per_m2": 0.2, "ionisation_energy_eV": 4.83, "electron_affinity_eV": 3.34, "ionisation_energy_hse06_eV": 4.9, "electron_affinity_hse06_eV": 3.11, "gap_at_face_eV": 1.49, "tensile_surface_stress_averaged_over_directions_N_per_m": 0.0, "outer_atoms_move_out_from_slab_middle_A": {"In": -0.29}}, "ground_state": {"method": "r²SCAN+rVV10", "program": "dft", "energy_above_hull_meV_per_atom": 90, "magnetic_order": "none"}, "notes_on_the_results": {"notes": ["The remaining notes are on the crystal's structure and ground state.", "Another structure of this formula, one built by analogy with a form of Tl₂SiS₃, in space group P-1 too but with its atoms arranged differently, lies 6 meV per atom below the crystal."]}, "run_times": {"this_property": ["The learned potential PET-OMat, first guess at the structure, which DFT may not use (12 atoms): 16 s on 4 vCPUs (Intel Xeon).", "The learned potential PET-OMat, screening and relaxations of candidate slabs, 3 runs (at most 128 atoms): from 51 s (1 face) to 8.7 min (14 faces) on 16 vCPUs (AMD EPYC), summing to 11 min.", "r²SCAN+rVV10 relaxation in a fixed cell, 2 runs (24 atoms, 6 k-points, cell with vacuum): 49 s (5 steps) and 3.7 min (8 steps) on 4 vCPUs.", "r²SCAN+rVV10 relaxation in a fixed cell, 6 runs (6 k-points, cell with vacuum): from 16 s (24 atoms, 8 steps) to 49 s (36 atoms, 7 steps) on 16 vCPUs, summing to 2.9 min.", "r²SCAN+rVV10 single point, 10 runs: from 9 s (12 atoms, 60 k-points) to 53 s (24 atoms, 12 k-points, cell with vacuum) on 4 vCPUs, summing to 4.4 min.", "r²SCAN+rVV10 single point, 5 runs (12 k-points, cell with vacuum): from 22 s to 40 s (both of those: 36 atoms) on 16 vCPUs (Intel Xeon), summing to 2.5 min.", "r²SCAN+rVV10 single point with band energies, 5 runs: from 14 s (12 atoms, 60 k-points, bands at 1 k-point) to 46 s (36 atoms, 12 k-points, bands at 20 k-points, cell with vacuum) on 16 vCPUs, summing to 2.7 min.", "r²SCAN+rVV10 single point with band energies (12 atoms, 30 k-points, bands at 1 k-point): 13 s on 4 vCPUs (Intel Xeon).", "HSE06 single point with band energies (12 atoms, 60 k-points, bands at 7 k-points): 17 s on 32 vCPUs (AMD EPYC).", "HSE06 single point, 4 runs (24 atoms, 4 k-points, cell with vacuum): 15 to 41 s each on 16 vCPUs, summing to 1.9 min.", "Together these used 6.5 vCPU-hours.", "These runs were for 4 cuts of its faces together."]}}